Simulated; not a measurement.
{"formula": "MgSeO3", "space_group": "Pnma", "property": "barrier to an ion's migration", "of": {"ion": "Mg", "charge": 2, "mechanism": "vacancy", "path": "the easiest"}, "method": {"name": "r²SCAN in a supercell, on paths from nudged elastic bands in the learned potential PET-MAD", "program": "The DFT code, with UPET 0.3.1 and ASE 3.30 for the paths", "known_error": "For doubly charged ions in crystals without moments we have compared only four barriers with measurements, which plain r²SCAN missed by 0.1 to 0.3 eV, three of them too low."}, "notes": ["The barrier is the least energy, above the lowest form of one isolated vacancy, at which the hops that were found join into an endless path. The energy to make the vacancy, its binding to other defects, and zero-point motion are left out.", "The supercell has 80 atoms and repeats every 10.0 Å, with the crystal's lattice held. The vacancy is made by removing Mg²⁺, against a uniform background charge, so no polaron goes with it.", "The potential's own figures and the size corrections come from structures that the learned potential PET-MAD relaxed and DFT didn't. The potential was trained on r²SCAN, and has no notion of charge.", "Each energy has its own size correction, for the strain between the defect and its periodic copies, which the potential finds in a cell of 320 atoms. By a sum over point charges, the charge's interaction with its copies makes the barrier too high by about 0.8 eV divided by the static permittivity, which wasn't calculated.", "The search follows a limited number of forms and hops, and can miss a lower path.", "Fixed settings of the search for hops, unless a run says otherwise: BFGS relaxes the defect's forms to 0.015 eV/Å or for 150 steps, whichever comes first. Each hop is first relaxed halfway along, in up to 5 of the roomiest ways past the atoms in between. Only hops that may bear on a barrier, and a few more, get a band, by one of those ways. Another way gets one only if its middle lies below that band's top, so a lower way can be missed. A band starts with 5 to 9 images between its ends, and has springs of 1 eV/Å² and the improved tangent. FIRE moves it to 0.3 eV/Å or for 25 steps, and then, with its top image climbing and looser limits for the others, to 0.04 eV/Å or for 80 steps. A band that passes a resting place is split there. A top image that hasn't settled is then moved on its own, by BFGS. A hop is given up if its ends relax to other places, if over 0.12 eV/Å is left on its top image, or if an atom jumps over 2.2 Å between images. In a larger cell BFGS relaxes each form and saddle to 0.01 eV/Å or for 110 steps, with a saddle kept from moving along its unstable mode, or along its band if none is found. It counts as lost there if its fastest atom's distance to one of its 4 nearest neighbours changes by over 0.3 Å. Any band still running 120 minutes into the search is stopped, and so is any relaxation at 180 minutes.", "Fixed settings of the denser bands in PET-MAD: up to 12 hops that still have no saddle, and may decide the easiest path or the barrier that was asked for, get such bands from two starts, and keep the lower. Those have 7 to 35 images between their ends, whatever number the run has set, and springs of 5 eV/Å². FIRE moves them whole for up to 250 steps, and only then do their top images climb, by BFGS. They are given up 220 minutes into the search, and in this potential the search's other two limits on time are 180 minutes longer than usual.", "Fixed settings of DFT's correction of a hop: it takes up to 10 quasi-Newton steps, which start from the potential's force constants and move no atom over 0.2 Å. They end once the next is predicted to change the energy by under 0.02 eV, or 0.06 after the last that is allowed, and that change is added. A saddle whose first forces reach 0.15 eV/Å (rms) is also tested by a step off it, if any step is left.", "The remaining notes are on the crystal's structure and ground state.", "A real form can lie above another if it is made at high pressure or temperature. DFT can also misrank two forms, as r²SCAN puts rutile above anatase, and hcp Co above bcc.", "The gap in r²SCAN is typically 20 to 30% too narrow, by our tests."], "caution": "The crystal's structure or ground state is in some doubt; see the notes after the results.", "values": {"barrier_eV": 1.97, "path_crosses_the_crystal": "in the ac plane", "hops_calculated_in_DFT": [{"between": "two Mg sites", "length_Å": 3.88, "direction": "along ⟨101⟩", "saddle_above_the_lowest_form_eV": 1.97}], "neighbours_of_the_moving_ion": {"at_the_limiting_saddle": "3 O at 1.80 to 1.95 Å, 1 more O at 2.47 Å and 3 Se at 2.59 to 3.00 Å", "nearest_other_atom_there": "O at 2.66 Å", "nearest_O_there_had_they_not_moved": "1.46 to 1.81 Å", "nearest_O_when_it_is_on_its_lattice_site": "6 at 2.09 to 2.19 Å"}, "size_correction_in_the_barrier_eV": -0.13, "by_the_learned_potential_alone": {"barrier_eV": 1.93, "energies_along_the_limiting_hop_without_size_correction_eV": [0.01, 0.56, 1.57, 2.07, 1.79, 1.48, 1.15, 0.43, 0.0], "limiting_hop_bows_by_Å": 0.5}}, "structure": {"cell": {"a": 5.933, "b": 7.663, "c": 5.004}, "sites": [["Mg", "4a", 0, 0, 0], ["Se", "4c", 0.0224, 0.25, 0.4819], ["O", "4c", 0.0691, 0.25, 0.8208], ["O", "8d", 0.1825, 0.0787, 0.3619]], "relaxed_in": "r²SCAN", "starting_structure": "a calculated one from the Materials Project"}, "ground_state": {"method": "r²SCAN", "program": "dft", "energy_above_hull_meV_per_atom": 37, "magnetic_order": "none"}, "notes_on_the_results": {"notes": ["On the potential's vacancy and saddle, r²SCAN found forces of 0.18 eV/Å (rms). Relaxing them in r²SCAN moved atoms by up to 0.04 Å. That took 1 step for the vacancy and 1 step for the saddle.", "Of 5 candidate hops, the potential has a finished band for 2. With no correction for the cell's size, it has the limiting hop's top at 2.07 eV. The lowest hop that this calculation left to the potential is one of 3.83 Å along b, with its top at 2.31 eV. Those with no finished band include one of 5.45 Å along ⟨111⟩, whose roughly relaxed middle lies at 4.37 eV.", "Joining hops into one network in all three directions takes 2.29 eV, by a calculation that rests partly on structures which only the potential relaxed.", "In the supercell the potential has 2.07 eV for the saddle that limits its own easiest path, and on the same structures, with no atom moved, a second potential, PET-OMat, has 2.26 eV.", "The remaining notes are on the crystal's structure and ground state.", "The crystal lies 37 meV per atom above another structure of this formula, one built by analogy with a form of NiSeO₃, in space group C2/c."]}, "run_times": {"this_property": ["The learned potential PET-MAD, relaxations and nudged elastic bands for a vacancy's hops, then single points of the smaller cell in PET-OMat (79 atoms, at least 2 paths, minima and saddles relaxed again with 319 atoms): 4.7 min on 16 vCPUs (Intel Xeon).", "The learned potential PET-MAD, finite-difference Hessian to precondition DFT's steps, 2 runs (79 atoms): 99 s each on 4 vCPUs (AMD EPYC).", "r²SCAN single point, 5 runs (79 atoms, 1 k-point, charged cell): 18 to 22 s each on 4 vCPUs (AMD EPYC), summing to 1.7 min.", "Together these used 94 vCPU-minutes."]}}